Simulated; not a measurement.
{"formula": "Zn2SiO5", "space_group": "Imm2", "property": "phonon spectrum", "method": {"name": "harmonic phonons by finite displacements in r²SCAN", "program": "The DFT code for the forces and phonopy 4.13 for the interpolation, with our own scripts for the force constants and sums", "known_error": "In our tests of r²SCAN on insulators without moments, the highest optical frequency at Γ, without any longitudinal shift, was typically 1.3% from the measured one (91 crystals) and the entropy at 298 K 1.2% (62), with nine in ten within about 6 and 4%, but one soft polar mode was 30% too low."}, "notes": ["The force constants are from frozen waves at 5 distinct wavevectors, on a superlattice that is at least 10 Å across.", "The LO–TO splitting is from Born charges and ε∞ found by perturbation theory with r²SCAN.", "The optical frequencies at Γ are without the shift of the longitudinal modes.", "The sums over the modes are given whether or not the crystal survives to each temperature, and leave out anharmonicity and thermal expansion.", "An instability between the calculated wavevectors could be missed, as could a weak one to a uniform strain.", "The Debye temperature is that of a Debye spectrum with the same mean frequency, and can lie far from the usual one, which rests on the sound waves.", "The dispersion's lines are in the reciprocal axes of the conventional cell, and run from Γ up to the wave that doubles the primitive cell. A point with * is interpolated, which is least sure for the lowest branches, and can make a real mode imaginary. At ζ = 0 the longitudinal modes have their shift for that direction.", "Wavevectors q are in the reciprocal axes of the conventional cell. After ≡ comes the shortest equivalent one.", "The remaining notes are on the crystal's structure and ground state.", "The gap in r²SCAN is typically 20 to 30% too narrow, by our tests."], "values": {"has_imaginary_modes": false, "highest_frequency_cm-1": 1113, "optical_frequencies_at_gamma_cm-1": [102, 105, 120, 128, 134, 139, 155, 163, 166, 172, 173, 200, 200, 214, 225, 227, 236, 279, 302, 304, 333, 359, 376, 423, 430, 478, 502, 502, 520, 533, 553, 567, 572, 574, 608, 682, 692, 862, 894, 930, 935, 946, 950, 984, 1077], "highest_longitudinal_frequency_at_gamma_cm-1": 1113, "frequencies_at_zone_boundary_cm-1": {"q = (0, 0, 1) ≡ (0, 1, 0)": [51, 65, 78, 102, 104, 108, 116, 125, 145, 147, 152, 171, 174, 189, 195, 206, 210, 212, 240, 245, 294, 303, 312, 329, 350, 391, 399, 429, 498, 499, 521, 534, 539, 563, 570, 575, 576, 583, 681, 706, 882, 895, 930, 933, 939, 973, 994, 1105], "q = (1/2, 1/2, 0)": [60, 66, 69, 82, 90, 114, 124, 137, 155, 160, 164, 170, 178, 181, 186, 188, 198, 222, 227, 250, 292, 301, 314, 336, 341, 390, 415, 437, 481, 501, 508, 535, 536, 551, 567, 575, 588, 614, 678, 705, 868, 895, 930, 940, 957, 980, 981, 1095], "q = (1/2, 0, 1/2)": [70, 85, 93, 103, 107, 120, 121, 124, 140, 146, 158, 159, 172, 177, 178, 193, 200, 227, 240, 251, 292, 306, 308, 346, 346, 396, 418, 418, 488, 496, 505, 529, 535, 549, 563, 579, 597, 606, 669, 704, 870, 895, 942, 949, 956, 978, 997, 1075], "q = (0, 1/2, 1/2)": [73, 81, 94, 106, 112, 120, 121, 123, 140, 146, 147, 160, 169, 171, 181, 195, 200, 233, 238, 244, 298, 299, 315, 344, 352, 397, 417, 422, 482, 499, 507, 530, 537, 546, 569, 577, 579, 610, 678, 702, 870, 895, 941, 956, 959, 973, 997, 1078]}, "dispersion_cm-1": {"(ζ, 0, 0)": {"ζ = 0": [0, 0, 0, 102, 105, 120, 128, 134, 139, 155, 166, 167, 172, 173, 200, 202, 214, 225, 227, 262, 279, 304, 317, 333, 359, 376, 428, 430, 478, 502, 502, 520, 533, 553, 567, 572, 608, 614, 692, 696, 862, 894, 930, 946, 950, 984, 1000, 1077], "ζ = 1/2*": [61, 66, 69, 82, 98, 108, 127, 128, 150, 154, 164, 169, 177, 186, 190, 194, 206, 215, 219, 261, 295, 298, 316, 339, 341, 386, 415, 429, 486, 498, 510, 534, 538, 547, 571, 574, 600, 601, 681, 705, 868, 895, 928, 941, 958, 968, 997, 1089], "ζ = 1": [51, 65, 78, 102, 104, 108, 116, 125, 145, 147, 152, 171, 174, 189, 195, 206, 210, 212, 240, 245, 294, 303, 312, 329, 350, 391, 399, 429, 498, 499, 521, 534, 539, 563, 570, 575, 576, 583, 681, 706, 882, 895, 930, 933, 939, 973, 994, 1105]}, "(0, ζ, 0)": {"ζ = 0": [0, 0, 0, 102, 105, 120, 134, 134, 139, 155, 163, 166, 172, 173, 200, 207, 214, 225, 236, 239, 279, 302, 311, 333, 359, 376, 423, 449, 478, 502, 520, 522, 533, 553, 567, 572, 574, 633, 682, 692, 880, 894, 930, 935, 950, 964, 984, 1113], "ζ = 1/2*": [31, 41, 72, 96, 97, 119, 121, 138, 138, 144, 156, 168, 177, 186, 199, 202, 207, 222, 240, 241, 287, 299, 311, 340, 348, 381, 413, 440, 489, 501, 521, 527, 537, 556, 566, 570, 574, 613, 682, 701, 881, 895, 931, 934, 943, 970, 989, 1109], "ζ = 1": [51, 65, 78, 102, 104, 108, 116, 125, 145, 147, 152, 171, 174, 189, 195, 206, 210, 212, 240, 245, 294, 303, 312, 329, 350, 391, 399, 429, 498, 499, 521, 534, 539, 563, 570, 575, 576, 583, 681, 706, 882, 895, 930, 933, 939, 973, 994, 1105]}, "(0, 0, ζ)": {"ζ = 0": [0, 0, 0, 102, 105, 120, 128, 139, 140, 155, 163, 166, 172, 175, 200, 200, 214, 225, 227, 236, 302, 304, 321, 334, 359, 376, 423, 430, 482, 502, 502, 520, 538, 567, 572, 574, 577, 608, 682, 704, 862, 895, 935, 941, 946, 984, 1016, 1077], "ζ = 1/2*": [73, 80, 92, 110, 117, 117, 117, 125, 142, 144, 150, 161, 161, 166, 193, 194, 197, 228, 242, 244, 301, 302, 308, 348, 350, 396, 417, 419, 487, 498, 503, 530, 537, 547, 572, 577, 579, 607, 678, 703, 870, 895, 941, 955, 961, 972, 999, 1077], "ζ = 1": [51, 65, 78, 102, 104, 108, 116, 125, 145, 147, 152, 171, 174, 189, 195, 206, 210, 212, 240, 245, 294, 303, 312, 329, 350, 391, 399, 429, 498, 499, 521, 534, 539, 563, 570, 575, 576, 583, 681, 706, 882, 895, 930, 933, 939, 973, 994, 1105]}}, "density_of_states": {"bin_width_cm-1": 100, "percent_of_modes": [8, 26, 10, 11, 8, 15, 4, 2, 4, 10, 2, 0]}, "mean_frequency_cm-1": 424, "mean_frequency_by_element_cm-1": {"Zn": 187, "Si": 597, "O": 484}, "debye_temperature_of_the_mean_frequency_K": 813, "widest_gap_cm-1": 156, "branch_groups": [{"branches": 20, "range_cm-1": [0, 262], "kinetic_energy_percent": {"Zn": 50, "O": 44}}, {"branches": 3, "range_cm-1": [279, 321], "kinetic_energy_percent": {"O": 65, "Zn": 26}}, {"branches": 2, "range_cm-1": [329, 359], "kinetic_energy_percent": {"O": 65, "Si": 22, "Zn": 13}}, {"branches": 3, "range_cm-1": [376, 449], "kinetic_energy_percent": {"O": 63, "Si": 27, "Zn": 11}}, {"branches": 10, "range_cm-1": [478, 633], "kinetic_energy_percent": {"O": 87}}, {"branches": 2, "range_cm-1": [669, 706], "kinetic_energy_percent": {"O": 79, "Si": 20}}, {"branches": 1, "range_cm-1": [862, 882], "kinetic_energy_percent": {"O": 90, "Si": 10}}, {"branches": 1, "range_cm-1": [894, 895], "kinetic_energy_percent": {"O": 100}}, {"branches": 5, "range_cm-1": [928, 1016], "kinetic_energy_percent": {"O": 62, "Si": 38}}, {"branches": 1, "range_cm-1": [1074, 1113], "kinetic_energy_percent": {"O": 81, "Si": 19}}], "zero_point_energy_meV_per_atom": 78.8, "vibrational_free_energy_meV_per_atom": {"50 K": 79, "100 K": 77, "200 K": 68, "298 K": 51, "600 K": -32, "1000 K": -195}, "vibrational_entropy_J_per_K_mol_atoms": {"50 K": 1.5, "100 K": 5.2, "200 K": 12.7, "298 K": 19.0, "600 K": 33.1, "1000 K": 44.9}, "isochoric_heat_capacity_J_per_K_mol_atoms": {"50 K": 3.2, "100 K": 7.9, "200 K": 13.9, "298 K": 17.5, "600 K": 22.3, "1000 K": 23.9}, "isochoric_specific_heat_at_298_K_J_per_g_K": 0.587, "mean_on_site_force_constant_N_per_m": {"Zn": 183, "Si": 761, "O": 299}, "rms_displacement_along_one_axis_at_298_K_Å": {"Zn": 0.092, "Si": 0.078, "O": 0.106}, "rms_displacement_along_one_axis_at_0_K_Å": {"Zn": 0.043, "Si": 0.042, "O": 0.061}, "rms_displacement_by_axis_at_298_K_Å": {"Zn": {"a": 0.091, "b": 0.091, "c": 0.093}, "Si": {"a": 0.082, "b": 0.075, "c": 0.076}, "O": {"a": 0.103, "b": 0.108, "c": 0.106}}}, "structure": {"cell": {"a": 7.686, "b": 11.125, "c": 5.078}, "sites": [["Zn", "8e", 0.2222, 0.1541, 0], ["Si", "4d", 0, 0.1376, 0.488], ["O", "2a", 0, 0, 0.3782], ["O", "2b", 0, 0.5, 0.629], ["O", "4c", 0.3471, 0, 0.9613], ["O", "4d", 0, 0.1431, 0.8072], ["O", "8e", 0.1733, 0.1996, 0.3665]], "relaxed_in": "r²SCAN", "starting_structure": "a calculated one from the Alexandria database"}, "ground_state": {"method": "r²SCAN", "program": "dft", "energy_above_hull_meV_per_atom": 115, "magnetic_order": "none"}, "notes_on_the_results": {"notes": ["The zone's boundary is listed only where a wave doubles the cell. The softest mode there has 68% of its kinetic energy on Zn and 23% on O, and moves the atoms mostly along c."]}, "run_times": {"this_property": ["r²SCAN single point (16 atoms, 96 k-points): 22 s on 4 vCPUs (AMD EPYC).", "r²SCAN single point, 119 runs: from 8 s (16 atoms, 96 k-points) to 46 s (32 atoms, 48 k-points) on 16 vCPUs, summing to 35 min.", "r²SCAN DFPT permittivity and Born charges with their ground state (16 atoms, 72 k-points, further k-points of its own for the field's response): 15 s on 16 vCPUs (AMD EPYC).", "phonopy, phonon spectrum and thermal properties from given force constants (16 atoms): 6 s on 4 vCPUs (AMD EPYC).", "phonopy, phonon density of states from given force constants (16 atoms): 4 s on 4 vCPUs (AMD EPYC).", "phonopy, phonon dispersion from given force constants (16 atoms): 2 s on 4 vCPUs (AMD EPYC).", "Together these used 9.5 vCPU-hours."]}}